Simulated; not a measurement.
{"formula": "Sc2ZrSb3", "space_group": "I4/mmm", "property": "relaxed structure and formation energy", "method": {"name": "r²SCAN+rVV10", "program": "dft"}, "notes": ["A learned potential took the relaxation's first steps, and DFT finished it. No distortion of lower symmetry was looked for, except any that an order of spins or orbitals brings, so the crystal may be unstable against one.", "The values with spin–orbit coupling rest on a further run, with no atom moved. All the others leave it out.", "The hull is built from a list of measured and predicted phases of these elements, in the same method. Most of those were relaxed by a learned potential and then loosely by DFT, which in a few left the potential's cell as it was.", "In our tests the cohesive energies of 22 transition metals missed by 0.4 eV per atom on average, and a compound carries its elements' errors in proportion.", "The states at the Fermi level are averaged over about 0.1 eV.", "A label such as Sb1 counts that element's sites, in the structure's order.", "The formation energy is relative to hcp Sc (ferromagnetic in r²SCAN+rVV10, unlike the real metal; the moments lower that metal by about 40 meV per Sc atom), ω-Zr (lower in r²SCAN+rVV10 than its usual form) and rhombohedral Sb.", "Our list of phases has no other structure of this formula, so none was compared."], "values": {"formation_energy_eV_per_atom": -1.0, "energy_above_hull_meV_per_atom": 33, "cohesive_energy_eV_per_atom": 4.8, "band_gap_eV": 0.0, "states_at_fermi_level_per_eV_per_atom": 0.35, "unenhanced_sommerfeld_coefficient_mJ_per_K2_per_mol_of_atoms": 0.82, "density_g_per_cm3": 6.07, "volume_Å3_per_atom": 24.91, "magnetic_order": "none", "formation_energy_with_spin_orbit_eV_per_atom": -1.001, "band_gap_with_spin_orbit_eV": 0.0, "states_at_fermi_level_with_spin_orbit_per_eV_per_atom": 0.36, "dimensions_of_bonding": 3, "is_polar": false, "nearest_neighbours_Å": {"Sc–Sb": 2.92, "Zr–Sb": 2.92}, "neighbours": {"Sc": "6 Sb at 2.92 Å [octahedron]", "Zr": "6 Sb at 2.92 Å [octahedron]", "Sb1": "2 Sc at 2.92 Å and 4 Zr at 2.92 Å", "Sb2": "5 Sc at 2.92 Å and 1 Zr at 2.92 Å"}, "lowest_mixture_of_other_formulas": [{"formula": "ScSb", "space_group": "Fm-3m", "share_of_atoms": 0.667, "formation_energy_eV_per_atom": -1.13, "structure_is_from": "the Materials Project"}, {"formula": "ZrSb", "space_group": "P2_13", "share_of_atoms": 0.333, "formation_energy_eV_per_atom": -0.836, "structure_is_from": "the Materials Project"}], "energy_above_that_mixture_meV_per_atom": 33}, "structure": {"cell": {"a": 4.132, "c": 17.512}, "sites": [["Sc", "4e", 0, 0, 0.3333], ["Zr", "2a", 0, 0, 0], ["Sb", "2b", 0, 0, 0.5], ["Sb", "4e", 0, 0, 0.1668]], "relaxed_in": "r²SCAN+rVV10", "before_relaxation": {"source": "a calculated one from the Alexandria database", "space_group": "I4/mmm", "cell": {"a": 4.149, "c": 17.618}, "sites": [["Sc", "4e", 0, 0, 0.3334], ["Zr", "2a", 0, 0, 0], ["Sb", "2b", 0, 0, 0.5], ["Sb", "4e", 0, 0, 0.167]]}}, "notes_on_the_results": {"notes": ["No lower state came from starting with parallel or opposed spins. The first, coarse run had moments, which died in the relaxation."], "on_the_method": {"known_error": "On compounds with a large volume per atom in our tests, it missed measured formation enthalpies by 0.06 eV per atom and volumes by 1.7% on average. Its competing phases and elements may have used any of our builds. Put on one zero, their energies agreed within 0.13 meV per atom in nine of ten, but about one magnetic run in fifty ended in another state."}}, "run_times": {"relaxation_and_ground_state": ["The learned potential PET-MAD, first guess at the structure, which DFT may not use (6 atoms): 12 s on 4 vCPUs (AMD EPYC).", "r²SCAN+rVV10 single point, 8 runs: from 6 s (6 atoms, 200 k-points, light settings) to 17 s (12 atoms, 100 k-points, spin-polarised, light settings) on 4 vCPUs (AMD EPYC), summing to 82 s.", "r²SCAN+rVV10 single point, 2 runs (12 atoms, 100 k-points, spin-polarised, light settings): 7 to 8 s each on 16 vCPUs (AMD EPYC).", "r²SCAN+rVV10 relaxation, 2 runs (6 atoms, 243 k-points, spin-polarised, 4 steps): 8 to 9 s each on 16 vCPUs (AMD EPYC).", "r²SCAN+rVV10 single point with band energies (6 atoms, 400 k-points, bands at 157 k-points): 8 s on 16 vCPUs (AMD EPYC).", "r²SCAN+rVV10 single point with density of states (6 atoms, 147 k-points, 1,176-point k-mesh for the density of states): 17 s on 4 vCPUs (AMD EPYC).", "r²SCAN+rVV10+SOC single point with density of states (6 atoms, 147 k-points, 1,176-point k-mesh for the density of states): 15 s on 16 vCPUs (AMD EPYC).", "Together these used 22 vCPU-minutes."]}}